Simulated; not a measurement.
{"formula": "MnSeS", "space_group": "R3m", "property": "relaxed structure and formation energy", "method": {"name": "r²SCAN+rVV10", "program": "dft", "known_error": "On layered crystals in our tests, it missed measured formation enthalpies by 0.08 eV per atom and volumes by 1.9% on average. Its competing phases and elements may have used one too. Put on one zero, their energies agreed within 0.13 meV per atom in nine of ten, but about one magnetic run in fifty ended in another state."}, "notes": ["A learned potential took the relaxation's first steps, and DFT finished it. No distortion of lower symmetry was looked for, except any that an order of spins or orbitals brings, so the crystal may be unstable against one.", "The hull is built from a list of measured and predicted phases of these elements, in the same method. Most of those were relaxed by a learned potential and then loosely by DFT, which in a few left the potential's cell as it was.", "In our tests the cohesive energies of 22 transition metals missed by 0.4 eV per atom on average, and a compound carries its elements' errors in proportion.", "A non-collinear magnetic order, of which none was calculated, may be lower.", "Its gap is called direct or indirect in the zone of the magnetic cell, which is 4 times as large as the crystal's primitive cell and folds its bands.", "r²SCAN+rVV10 can choose the wrong magnetic order, or give one to a crystal that really has none."], "caution": "Some of these results are doubtful; see the notes after them.", "values": {"formation_energy_eV_per_atom": -0.735, "energy_above_hull_meV_per_atom": 8, "cohesive_energy_eV_per_atom": 3.81, "band_gap_eV": 0.16, "gap_is_direct": false, "least_direct_gap_eV": 0.51, "density_g_per_cm3": 4.61, "volume_Å3_per_atom": 19.93, "magnetic_order": "antiferromagnetic", "kind_of_order_is_decided_in_this_method": true, "net_moment_μB_per_formula_unit": 0.0, "dimensions_of_bonding": 2, "is_polar": true, "nearest_neighbours_Å": {"Mn–S": 2.35, "Mn–Se": 2.46}, "neighbours": {"Mn": "3 S at 2.35 Å and 3 Se at 2.46 Å [MnS₃Se₃ octahedron]", "Se": "3 Mn at 2.46 Å", "S": "3 Mn at 2.35 Å"}, "shortest_distances_of_other_pairs_Å": {"Mn–Mn": 3.42}, "lowest_mixture_of_other_formulas": [{"formula": "MnS2", "space_group": "P-3m1", "share_of_atoms": 0.5, "formation_energy_eV_per_atom": -0.8, "structure_is_by_analogy": true}, {"formula": "MnSe2", "space_group": "P-3m1", "share_of_atoms": 0.5, "formation_energy_eV_per_atom": -0.685, "structure_is_by_analogy": true}], "energy_above_that_mixture_meV_per_atom": 8}, "structure": {"cell": {"a": 3.421, "c": 17.693}, "sites": [["Mn", "3a", 0, 0, 0], ["Se", "3a", 0, 0, 0.2501], ["S", "3a", 0, 0, 0.7381]], "relaxed_in": "r²SCAN+rVV10", "before_relaxation": {"source": "a calculated one from the Alexandria database", "space_group": "Cm", "cell": {"a": 5.884, "b": 3.399, "c": 6.78, "beta": 102.24}, "sites": [["Mn", "2a", 0, 0, 0], ["Se", "2a", 0.278, 0, 0.7725], ["S", "2a", 0.7133, 0, 0.191]]}}, "notes_on_the_results": {"notes": ["The crystal's relaxation began in space group Cm with 3 atoms in the primitive cell, and ended within 0.03 Å of the higher symmetry of space group R3m.", "Through its 3 Se and 3 S, Mn shares edges with 6 Mn.", "The strongest bonds, judged by their lengths, form layers, and the shortest contact between those is Se–S at 3.73 Å.", "The formation energy is relative to antiferromagnetic δ-Mn (lower in r²SCAN+rVV10 than its usual form), trigonal Se and orthorhombic S₈.", "The MnSe₂ in the mixture lies 50 meV per atom below a measured form, which is in space group Pa-3 (COD 1010097).", "Another structure of this formula, one from Alexandria in space group C2/m, lies 2 meV per atom above the crystal, which counts as a tie, and has nearly the same volume.", "In its magnetic order, a distortion strains the crystal by up to 0.4% and shifts atoms by up to 0.02 Å, which is averaged out in the structure that is given.", "Calculated moments can open a gap as narrow as this crystal's in one that is really a metal, as r²SCAN's do in TaSe₂, though a real gap may also be wider."]}, "run_times": {"relaxation_and_ground_state": ["The learned potential PET-OMat, first guess at the structure, which DFT may not use (3 atoms): 14 s on 4 vCPUs (AMD EPYC).", "r²SCAN+rVV10 single point, 9 runs (3 atoms, spin-polarised): from 10 s (144 k-points) to 25 s (784 k-points, light settings) on 4 vCPUs (AMD EPYC), summing to 3.0 min.", "r²SCAN+rVV10 single point, 12 runs (spin-polarised, light settings): from 6 s (6 atoms, 360 k-points) to 34 s (12 atoms, 252 k-points) on 16 vCPUs (AMD EPYC), summing to 3.0 min.", "r²SCAN+rVV10 relaxation, 11 runs (spin-polarised): from 13 s (6 atoms, 162 k-points, 3 steps) to 2.2 min (12 atoms, 1,152 k-points, 2 steps) on 16 vCPUs, summing to 8.3 min.", "r²SCAN+rVV10 single point with band energies, 3 runs (12 atoms, 1,152 k-points, spin-polarised): from 2.0 min (bands at 67 k-points) to 3.2 min (bands at 320 k-points) on 16 vCPUs (AMD EPYC), summing to 7.8 min.", "Together these used 5.3 vCPU-hours."]}}